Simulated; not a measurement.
{"formula": "TaFe2", "space_group": "P6_3/mmc", "property": "dilute substitutional solute", "of": {"solute": "Cu"}, "method": {"name": "r²SCAN supercell, relaxed in a fixed cell and corrected for its strain", "program": "dft", "known_error": "In pure non-magnetic metals, plain r²SCAN missed 22 measured heats of solution by 0.13 eV on average and up to 0.5, 32 changes of volume by 0.6 Å³ and up to 3.8, with transition metals' the worst, and 18 bindings with a vacancy by 0.07 eV and up to 0.2, and all three heats at saturation were 0.3 to 0.7 eV too high; no compound was checked; no magnet was checked in this functional."}, "notes": ["One atom of Cu took the place of one of Fe or Ta in a ferromagnetic supercell of 48 atoms that repeats every 9.3 Å, and the atoms were relaxed in the fixed cell. Each of three unlike sites was calculated.", "An element's sites are numbered in the order in which the structure lists them.", "The values leave out spin–orbit coupling.", "The remaining notes are on the crystal's structure and ground state.", "r²SCAN can give a metal moments that are too large, or that the real one lacks, and can choose the wrong order."], "structure": {"cell": {"a": 4.863, "c": 7.907}, "sites": [["Ta", "4f", "1/3", "2/3", 0.0578], ["Fe", "2a", 0, 0, 0], ["Fe", "6h", 0.8307, 0.6614, 0.25]], "relaxed_in": "r²SCAN", "starting_structure": "a calculated one from the Materials Project"}, "values": {"replaces": "Fe", "site": ["Fe", "2a", 0, 0, 0], "heat_of_solution_from_its_element_eV": 0.51, "chemical_potential_of_the_replaced_atom_for_that_heat_from_its_element_eV": -0.05, "heat_of_solution_at_saturation_eV": 0.51, "change_of_volume_Å3_per_solute_atom": -1.5}, "ground_state": {"method": "r²SCAN", "program": "dft", "energy_above_hull_meV_per_atom": 0, "magnetic_order": "ferromagnetic"}, "notes_on_the_results": {"notes": ["Its heat of solution on Fe1 is 0.51 eV, counted from fcc Cu (space group Fm-3m). That is for the growth of the host that favours the solute most, with a chemical potential, counted from the element at 0 K, of −0.05 eV for Fe, in equilibrium with solid Ta₆Fe₇ from the Materials Project. The heat would be 0.70 eV on Fe2 and 0.77 eV on Ta, in the growth that favours each. So those differences needn't be site preferences. The Cu prefers the site of Fe1 to that of Ta by 0.37 eV where the host is grown poorest in Fe, and the site of Fe1 to that of Ta by 0.21 eV where it is poorest in Ta. None of the compounds of Cu that were calculated would form first in that growth, so the heat at saturation is the same. The higher the heat at saturation, the less dissolves.", "With the Cu on Fe1, relaxing moves the nearest atoms: 6 Fe by 0.01 Å outwards; 6 Ta by under 0.01 Å. The Cu stays on the site, and as nearest neighbours has 6 Fe at 2.45 Å and 6 Ta at 2.84 Å. By the cell's stress and the host's bulk modulus, each atom of Cu would shrink the crystal by 1.5 Å³, or 11% of a mean atom's volume. The Cu has next to no moment. It changes the crystal's net moment by −3.53 μB.", "On Fe2 the Cu would change the volume by −0.9 Å³, and has 6 Fe at 2.41 to 2.50 Å and 6 Ta at 2.81 to 2.88 Å. On Ta it would change the volume by −6.7 Å³, and has 12 Fe at 2.83 Å and 4 Ta at 2.86 to 2.89 Å.", "No site between the atoms was calculated. Each cell was relaxed again after the Cu had been pushed 0.3 Å off its place, so that no symmetry could hold it. That gained no more than 0.02 eV. A lower form may still have been missed. Zero-point motion and the entropy of vibrations are left out."]}, "run_times": {"this_property": ["Choice of a supercell: 2 s on 16 vCPUs (Intel Xeon).", "r²SCAN single point (12 atoms, 960 k-points, spin-polarised): 3.5 min on 16 vCPUs (Intel Xeon).", "r²SCAN single point, 11 runs (spin-polarised): from 39 s (48 atoms, 3×3×3 k-mesh) to 9.9 min (48 atoms, 240 k-points) on 16 vCPUs, summing to 30 min.", "r²SCAN relaxation in a fixed cell, 9 runs (48 atoms, 3×3×3 k-mesh, spin-polarised): from 37 s (4 steps) to 3.9 min (5 steps) on 16 vCPUs, summing to 17 min.", "Together these used 13 vCPU-hours.", "Its runs, timed or not, include those on the perfect crystal, but not any shared ones behind its elements' energies and its competing phases."]}}